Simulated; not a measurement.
{"formula": "La2Pd15Au2", "space_group": "R-3m", "property": "Bader charges", "method": {"name": "r²SCAN, with Bader's analysis of the density", "program": "our DFT code", "known_error": "In our tests on over 100 crystals, our DFT code's and VASP's mean charges of an element differed by 0.01 e in the median, and by about 0.3 e at most, in perchlorates, where our DFT code's match a calculation with all the electrons."}, "notes": ["Sites are numbered by element in the order of the structure's list, and are given only where an element's atoms differ by 0.05 e or more.", "A Bader charge is not an oxidation state: in a salt it's usually smaller, and in an alloy it also counts how the atoms share the space.", "Our own script averages the atoms' charges, and gives any maximum of the density on a bond between two like atoms of a non-metal or metalloid to those atoms.", "Electrons between the atoms, as in an electride, count as an atom's unless the density has a maximum there.", "The values leave out spin–orbit coupling."], "structure": {"cell": {"a": 9.161, "c": 13.608}, "sites": [["La", "6c", 0, 0, 0.3397], ["Pd", "9d", 0.5, 0, 0.5], ["Pd", "18f", 0.3038, 0, 0], ["Pd", "18h", 0.1642, 0.8358, 0.4876], ["Au", "6c", 0, 0, 0.101]], "relaxed_in": "r²SCAN", "starting_structure": "a calculated one from the Alexandria database"}, "values": {"mean_charges_e": {"La": 1.74, "Pd": -0.21, "Au": -0.2}, "charges_of_unlike_sites_e": {"Pd1": -0.12, "Pd2": -0.21, "Pd3": -0.25}, "mean_basin_volumes_Å3": {"La": 20.7, "Pd": 16.7, "Au": 18.9}}, "ground_state": {"method": "r²SCAN", "program": "our DFT code", "energy_above_hull_meV_per_atom": 24, "magnetic_order": "none"}, "run_times": {"this_property": ["Our DFT code, r²SCAN single point with Bader charges (19 atoms, 7×7×7 k-mesh): 16 s on 16 vCPUs (AMD EPYC)."]}}